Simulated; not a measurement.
{"formula": "TaW3", "space_group": "Fm-3m", "property": "surface energy and work function", "of": {"face": "(1 0 0)", "termination": "half a plane of TaW, with 2 W at 1.60 Å beneath it as cut"}, "method": {"name": "r²SCAN on a slab", "program": "dft", "known_error": "In our r²SCAN tests, work functions were 0.2 eV too low on average and up to 0.7 (37 faces of 16 crystals), and five elements' mean surface energies within 21% of measurement; compounds' are untested."}, "notes": ["The surface stress is rough: in our test on one face of a metal, it went from 0.8 to 1.9 N/m with the mesh and the thickness.", "The cut leaves half of one plane on each side, and a face that ends in a whole plane can have very different values.", "The cut breaks 39.2 Ta–W (2.77 to 3.19 Å) and 29.4 W–W (2.77 to 3.19 Å) bonds per nm², for the two new faces together.", "The slab is bare and stoichiometric. A learned potential (PET-OMat) chose its cut and starting positions, from which r²SCAN relaxed it. A reconstruction may have been missed, and no other thickness was tried.", "The values leave out spin–orbit coupling."], "structure": {"cell": {"a": 6.39}, "sites": [["Ta", "4a", 0, 0, 0], ["W", "4b", 0.5, 0.5, 0.5], ["W", "8c", 0.25, 0.25, 0.25]], "relaxed_in": "r²SCAN", "starting_structure": "an ordered model of a disordered alloy, made by putting other elements into a structure from the Materials Project or the Crystallography Open Database and relaxing it with the learned potential PET-OMat", "slab": {"atoms": 40, "thickness_A": 16.0, "surface_cell": {"a": 6.39, "b": 6.39, "gamma": 90.0}}}, "values": {"surface_energy_J_per_m2": 4.18, "work_function_eV": 3.71, "tensile_surface_stress_averaged_over_directions_N_per_m": 2.9, "outer_atoms_move_out_from_slab_middle_A": {"Ta": -0.22, "W": -0.3}}, "ground_state": {"method": "r²SCAN", "program": "dft", "energy_above_hull_meV_per_atom": 6, "magnetic_order": "none"}, "notes_on_the_results": {"notes": ["Another cut of this face gives 4.34 J/m², as the mean of its two sides.", "Another cut of this face gives 4.02 J/m²."]}, "run_times": {"this_property": ["The learned potential PET-OMat, first guess at the structure, which DFT may not use (4 atoms): 10 s on 4 vCPUs (AMD EPYC).", "The learned potential PET-OMat, screening and relaxations of candidate slabs, 3 runs (at most 112 atoms): from 24 s (1 face) to 41 s (8 faces) on 16 vCPUs, summing to 92 s.", "r²SCAN relaxation in a fixed cell, 6 runs (cell with vacuum): from 15 s (16 atoms, 64 k-points, 6 steps) to 61 s (40 atoms, 36 k-points, 5 steps) on 16 vCPUs (AMD EPYC), summing to 3.6 min.", "r²SCAN single point, 5 runs (cell with vacuum): from 21 s (20 atoms, 144 k-points) to 49 s (40 atoms, 81 k-points) on 16 vCPUs (AMD EPYC), summing to 3.0 min.", "r²SCAN single point, 6 runs: from 25 s (4 atoms, 2,592 k-points) to 91 s (8 atoms, 1,512 k-points) on 4 vCPUs (AMD EPYC), summing to 4.8 min.", "Together these used 2.5 vCPU-hours.", "These runs were for 6 cuts of its faces together."]}}